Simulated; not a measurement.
{"material": "amorphous Ga₀.₇Tb₀.₃O₁.₅ on 4H-SiC", "family": "amorphous insulators on GaN and silicon carbide", "design": {"channel": "4H-SiC", "host": "Ga", "guest": "Tb", "share": 0.3, "nitrogen": 0}, "what": "one cell of amorphous Ga₀.₇Tb₀.₃O₁.₅", "formula": "Ga32Tb14O69", "method": "Quenched from the melt with the learned potential PET-MAD, which also gave the vibrations, and relaxed with its cell in r²SCAN (our DFT code). The gap with vibrations is from one snapshot, so its difference from the gap at rest is noisy. A gap is at Γ. It passes over one filled level for every 20 anions, and up to as many empty ones that are spread over fewer than ten atoms. The optical permittivity is from r²SCAN in VASP.", "check_against_measurements": {"summary": "Barriers for holes were compared with 18 photoemission values from three groups, mostly of simple oxides on GaN. A change of insulator within one group's values was 0.63 eV off, against 1.03 eV for predicting no change, but among the metal oxides alone it was hardly better than predicting no change. Barriers for electrons failed the same check (1.6 eV off, no better than no change), and oxynitrides, the interface's own dipole and the other properties are unchecked.", "properties": {"barrier for holes": {"bar": "missed, with an error in a change of 0.63 eV, where 0.5 was allowed and predicting no change gives 1.03", "least_change_taken_as_resolved": "0.65 eV"}}, "failed": {"barrier for electrons": "an error in a change of 1.63 eV, against a bar of 0.50 and 1.60 for predicting no change"}}, "known_limit": "Against 12 measured cases on GaN and SiC, ten of this method's conduction edges were within about 0.8 eV, as often high as low. MgO's was about 3 eV too low, and that of an oxide of Al and Ti 1.5 eV too high. So a change in the barrier for electrons between insulators was no better than predicting none. Where our DFT code holds a lanthanide's 4f shell in the core, it uses pslibrary's PAW files with an added f projector. That projector was set by agreement with VASP, so a repeat in VASP isn't wholly independent.", "caveats": ["The learned potential treated Tb as Y. DFT has Tb with its 4f shell in the core, so the edges leave out any 4f levels.", "By our own rule, a cell is partly crystallised if its cations' strongest Bragg peak is over half a perfect crystal's. Glassy ones have 0.15 to 0.4 of it, and some lie between.", "The hybrid's gaps of these glasses can miss those of real films by about 2 eV either way. Silica's is 9.9 eV against a measured 8.9 (Afanas'ev and Stesmans, 2000), and MgO's barriers on GaN are 2.3 eV for holes and 0.1 for electrons, against a measured 1.2 and 2.8 (Supardan and colleagues, 2019)."], "quench_ps": 14.1, "partly_crystallised": false, "density_g_cm3": 5.754, "optical_permittivity_zz": 3.39, "gap_ev": {"r2scan": 2.958, "hse06": 4.001, "dielectric_dependent_pbe0": 5.156, "dielectric_dependent_pbe0_with_vibrations": 4.882}, "cations": {"Ga": {"anions_around": 4.219, "median_bond_angstrom": 1.864}, "Tb": {"anions_around": 6.571, "median_bond_angstrom": 2.313}}, "largest_force_left_ev_angstrom": 0.027, "structure_from_learned_potential": {"lattice_angstrom": [[11.642, 0.0, 0.0], [0.0, 11.642, 0.0], [0.0, 0.0, 11.642]], "sites_fractional": [["O", 0.0697, 0.332, 0.242], ["O", 0.0906, 0.5762, 0.4454], ["O", 0.5151, 0.7539, 0.6713], ["O", 0.7307, 0.2749, 0.5581], ["Ga", 0.2671, 0.1307, 0.9834], ["Ga", 0.8955, 0.5108, 0.7686], ["Ga", 0.1045, 0.3084, 0.976], ["Ga", 0.1644, 0.887, 0.5621], ["O", 0.9148, 0.5245, 0.9224], ["Tb", 0.0286, 0.3854, 0.432], ["O", 0.1407, 0.4647, 0.9549], ["Ga", 0.0222, 0.7374, 0.7329], ["Tb", 0.3879, 0.6209, 0.7649], ["O", 0.5267, 0.164, 0.5158], ["Ga", 0.4647, 0.0267, 0.5358], ["Tb", 0.3488, 0.8513, 0.037], ["Ga", 0.544, 0.2038, 0.3577], ["O", 0.3324, 0.1631, 0.837], ["O", 0.2039, 0.6191, 0.128], ["Ga", 0.3577, 0.2955, 0.7506], ["O", 0.5277, 0.6919, 0.3772], ["Ga", 0.7372, 0.5091, 0.1939], ["O", 0.9733, 0.7019, 0.1366], ["Ga", 0.3197, 0.0094, 0.3044], ["O", 0.701, 0.521, 0.0393], ["O", 0.1579, 0.8204, 0.0421], ["Ga", 0.8435, 0.4121, 0.0088], ["Tb", 0.9298, 0.6652, 0.4894], ["O", 0.1199, 0.0712, 0.9644], ["O", 0.8686, 0.0551, 0.5348], ["O", 0.5701, 0.5873, 0.8168], ["O", 0.2323, 0.2665, 0.0584], ["O", 0.6343, 0.5342, 0.5397], ["Ga", 0.8179, 0.0432, 0.6884], ["O", 0.2979, 0.6991, 0.3539], ["O", 0.2278, 0.1367, 0.3118], ["O", 0.2767, 0.9183, 0.8662], ["O", 0.7995, 0.9364, 0.3668], ["O", 0.7422, 0.7257, 0.4953], ["Ga", 0.6577, 0.6085, 0.3969], ["Ga", 0.2186, 0.2846, 0.2567], ["Ga", 0.5017, 0.1206, 0.1415], ["O", 0.7799, 0.8825, 0.1494], ["Tb", 0.844, 0.1392, 0.9613], ["O", 0.3899, 0.0559, 0.0514], ["O", 0.4727, 0.3447, 0.4035], ["O", 0.7545, 0.8918, 0.6595], ["O", 0.5202, 0.3095, 0.7369], ["Ga", 0.3049, 0.0256, 0.7579], ["O", 0.7519, 0.4615, 0.7239], ["Ga", 0.7175, 0.883, 0.4978], ["Ga", 0.8617, 0.766, 0.2219], ["Tb", 0.143, 0.7574, 0.2295], ["O", 0.3432, 0.529, 0.5463], ["O", 0.6692, 0.0971, 0.7124], ["O", 0.5439, 0.2643, 0.1983], ["O", 0.1279, 0.2818, 0.8192], ["O", 0.9065, 0.2539, 0.3653], ["Ga", 0.4877, 0.4096, 0.2532], ["Ga", 0.8048, 0.1782, 0.4509], ["O", 0.6922, 0.1373, 0.347], ["Tb", 0.0719, 0.649, 0.989], ["O", 0.1242, 0.6231, 0.7826], ["Ga", 0.3479, 0.3767, 0.4963], ["O", 0.7468, 0.9878, 0.9006], ["O", 0.4445, 0.9991, 0.6903], ["O", 0.3295, 0.3856, 0.2231], ["O", 0.2785, 0.8917, 0.2175], ["Tb", 0.4321, 0.7827, 0.5036], ["O", 0.2543, 0.7547, 0.5786], ["O", 0.9691, 0.7971, 0.3481], ["O", 0.9127, 0.1401, 0.7731], ["Ga", 0.9293, 0.2652, 0.204], ["Ga", 0.9491, 0.9402, 0.4308], ["O", 0.4795, 0.7702, 0.141], ["O", 0.2125, 0.3352, 0.4227], ["Ga", 0.1222, 0.9197, 0.9245], ["O", 0.6358, 0.4705, 0.3058], ["O", 0.8648, 0.1235, 0.1584], ["O", 0.3022, 0.4429, 0.7713], ["O", 0.8511, 0.4046, 0.1689], ["Ga", 0.2344, 0.6203, 0.48], ["Ga", 0.4257, 0.6798, 0.256], ["Tb", 0.5991, 0.9244, 0.7737], ["Ga", 0.7495, 0.4302, 0.5635], ["Ga", 0.6038, 0.2184, 0.642], ["Ga", 0.0133, 0.2505, 0.7152], ["O", 0.0994, 0.9761, 0.4419], ["O", 0.3347, 0.9684, 0.4652], ["O", 0.3687, 0.6764, 0.9356], ["Tb", 0.3069, 0.4752, 0.0609], ["Ga", 0.1442, 0.4589, 0.791], ["O", 0.0227, 0.8113, 0.5908], ["O", 0.0404, 0.2386, 0.5634], ["Ga", 0.7531, 0.0336, 0.2328], ["O", 0.1899, 0.0166, 0.6521], ["O", 0.4644, 0.075, 0.2928], ["O", 0.3207, 0.2559, 0.6026], ["O", 0.4611, 0.5493, 0.1741], ["O", 0.0069, 0.4201, 0.705], ["Ga", 0.6827, 0.9132, 0.026], ["Tb", 0.5407, 0.6369, 0.0108], ["O", 0.7741, 0.643, 0.2785], ["O", 0.7522, 0.2991, 0.9402], ["O", 0.8876, 0.6528, 0.6938], ["Tb", 0.6796, 0.6539, 0.6789], ["O", 0.0142, 0.8255, 0.8597], ["O", 0.4653, 0.4465, 0.9692], ["Tb", 0.1891, 0.1486, 0.5024], ["Tb", 0.6117, 0.4079, 0.8741], ["O", 0.582, 0.8277, 0.9406], ["O", 0.8721, 0.4857, 0.4868], ["O", 0.5668, 0.9168, 0.4891], ["O", 0.961, 0.2842, 0.0245], ["O", 0.6375, 0.0435, 0.1141]]}, "structure_after_r2scan": {"lattice_angstrom": [[11.842, -0.224, 0.053], [-0.224, 11.368, -0.156], [0.053, -0.156, 11.925]], "sites_fractional": [["O", 0.0634, 0.3339, 0.2682], ["O", 0.084, 0.5745, 0.4473], ["O", 0.5119, 0.7353, 0.6978], ["O", 0.7255, 0.2701, 0.5605], ["Ga", 0.2837, 0.1367, 0.9753], ["Ga", 0.899, 0.5049, 0.7589], ["Ga", 0.1136, 0.3034, 0.9543], ["Ga", 0.1677, 0.8858, 0.5532], ["O", 0.9129, 0.5234, 0.9114], ["Tb", 0.0175, 0.38, 0.4606], ["O", 0.1528, 0.4642, 0.9316], ["Ga", 0.0309, 0.735, 0.7259], ["Tb", 0.4153, 0.5925, 0.8045], ["O", 0.5303, 0.1539, 0.5155], ["Ga", 0.4603, 0.0127, 0.5295], ["Tb", 0.3607, 0.8575, 0.0439], ["Ga", 0.5404, 0.2021, 0.3612], ["O", 0.3408, 0.1627, 0.8267], ["O", 0.182, 0.5998, 0.1175], ["Ga", 0.3683, 0.2959, 0.7431], ["O", 0.5255, 0.6836, 0.3814], ["Ga", 0.7335, 0.5, 0.1987], ["O", 0.9672, 0.7065, 0.1151], ["Ga", 0.3148, 0.0151, 0.3044], ["O", 0.7004, 0.5198, 0.0504], ["O", 0.171, 0.8118, 0.0349], ["Ga", 0.8567, 0.4137, 0.0107], ["Tb", 0.9293, 0.6728, 0.4839], ["O", 0.1388, 0.0703, 0.9602], ["O", 0.7947, 0.0362, 0.5645], ["O", 0.6062, 0.6043, 0.8438], ["O", 0.2427, 0.2792, 0.0326], ["O", 0.6391, 0.5477, 0.5433], ["Ga", 0.7834, 0.0333, 0.7308], ["O", 0.2877, 0.6821, 0.3289], ["O", 0.2252, 0.1439, 0.316], ["O", 0.2921, 0.9162, 0.8656], ["O", 0.8451, 0.0096, 0.3563], ["O", 0.7514, 0.7457, 0.4936], ["Ga", 0.6611, 0.6163, 0.3993], ["Ga", 0.2116, 0.2989, 0.2818], ["Ga", 0.5084, 0.1261, 0.1413], ["O", 0.7728, 0.8864, 0.1516], ["Tb", 0.8475, 0.1474, 0.9697], ["O", 0.4027, 0.0662, 0.0427], ["O", 0.4643, 0.341, 0.402], ["O", 0.723, 0.8712, 0.6969], ["O", 0.5268, 0.3209, 0.7318], ["Ga", 0.3005, 0.0201, 0.7519], ["O", 0.7514, 0.4603, 0.7215], ["Ga", 0.7124, 0.8951, 0.5367], ["Ga", 0.8583, 0.7612, 0.2035], ["Tb", 0.1419, 0.75, 0.2139], ["O", 0.3502, 0.5445, 0.5258], ["O", 0.6384, 0.0945, 0.7367], ["O", 0.5456, 0.2725, 0.2009], ["O", 0.126, 0.2737, 0.7993], ["O", 0.8849, 0.2612, 0.3812], ["Ga", 0.4823, 0.4106, 0.2583], ["Ga", 0.7919, 0.1548, 0.4532], ["O", 0.6811, 0.1358, 0.3419], ["Tb", 0.0725, 0.6428, 0.9728], ["O", 0.1207, 0.6155, 0.7712], ["Ga", 0.3508, 0.3832, 0.5012], ["O", 0.7539, 0.9864, 0.899], ["O", 0.4268, 0.9745, 0.6756], ["O", 0.3245, 0.3871, 0.2241], ["O", 0.2727, 0.8977, 0.2113], ["Tb", 0.44, 0.7411, 0.5331], ["O", 0.2559, 0.7581, 0.5521], ["O", 0.9651, 0.7947, 0.3268], ["O", 0.8984, 0.1383, 0.7787], ["Ga", 0.9228, 0.2762, 0.2291], ["Ga", 0.9724, 0.9447, 0.3835], ["O", 0.4825, 0.7795, 0.1565], ["O", 0.2086, 0.3458, 0.44], ["Ga", 0.1394, 0.914, 0.9236], ["O", 0.6333, 0.4711, 0.3118], ["O", 0.87, 0.1401, 0.1568], ["O", 0.3018, 0.4402, 0.7458], ["O", 0.8548, 0.4076, 0.1685], ["Ga", 0.23, 0.6186, 0.4607], ["Ga", 0.429, 0.6811, 0.262], ["Tb", 0.5608, 0.9138, 0.7863], ["Ga", 0.7409, 0.4304, 0.5627], ["Ga", 0.6019, 0.212, 0.6439], ["Ga", 0.0046, 0.234, 0.709], ["O", 0.1081, 0.9717, 0.436], ["O", 0.3258, 0.9855, 0.4594], ["O", 0.3777, 0.6728, 0.961], ["Tb", 0.3069, 0.4761, 0.0596], ["Ga", 0.1468, 0.452, 0.7733], ["O", 0.0314, 0.8061, 0.5892], ["O", 0.0323, 0.2117, 0.561], ["Ga", 0.7583, 0.0485, 0.2279], ["O", 0.1861, 0.0141, 0.6518], ["O", 0.4611, 0.0755, 0.2839], ["O", 0.333, 0.2551, 0.5971], ["O", 0.4649, 0.547, 0.1728], ["O", 0.0029, 0.4088, 0.6902], ["Ga", 0.6834, 0.9246, 0.0258], ["Tb", 0.5538, 0.6466, 0.0297], ["O", 0.7722, 0.6453, 0.2765], ["O", 0.7542, 0.3019, 0.948], ["O", 0.8932, 0.6517, 0.6914], ["Tb", 0.695, 0.6636, 0.6921], ["O", 0.0301, 0.8202, 0.8559], ["O", 0.4588, 0.4582, 0.9374], ["Tb", 0.1964, 0.1481, 0.5058], ["Tb", 0.6272, 0.4133, 0.8759], ["O", 0.5647, 0.8439, 0.9602], ["O", 0.8649, 0.4907, 0.491], ["O", 0.5624, 0.8976, 0.5041], ["O", 0.9722, 0.2957, 0.0076], ["O", 0.6482, 0.0614, 0.1079]]}, "run_times": ["r²SCAN and HSE06 on the channel's crystal in our DFT code (8 atoms): 8 s on 16 vCPUs (Intel Xeon).", "melt, quench and vibrations of the glass with PET-MAD, 6 runs (115 atoms): 1,170 to 2,497 s each on 4 vCPUs (AMD EPYC, Intel Xeon).", "r²SCAN relaxation of the glass in our DFT code, 6 runs (115 atoms): 179 to 767 s each on 16 vCPUs (Intel Xeon).", "levels of the glass in our DFT code, once with HSE06 and twice with dielectric-dependent PBE0, 6 runs (115 atoms): 615 to 2,242 s each on 16 vCPUs (Intel Xeon).", "melt and quench of the insulator on the channel with PET-MAD, 10 runs (280 atoms): 1,416 to 3,960 s each on 16 vCPUs (AMD EPYC).", "r²SCAN relaxation of the stack in our DFT code, 10 runs (376 atoms): 241 to 422 s each on 16 vCPUs (Intel Xeon)."]}